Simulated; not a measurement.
{"title": "Ligand exchange on a hydrogen-ended face, on Si(100)-(2×1), with one H on each dimer atom: SiH₂(NMe₂)₂ binds at Si–H and loses NMe₂ as HNMe₂", "sort": "ligand exchange on a hydrogen-ended face", "process": "Steps of this sort occur in a precursor's half-cycle of atomic layer deposition. These molecules and this surface are one of many combinations that were calculated for comparison, and need not be a working process.", "equation": "Si–H* + SiH₂(NMe₂)₂ → Si–SiH₂(NMe₂)* + HNMe₂", "notation": "A star marks what is bound to the surface. NMe₂ is dimethylamido.", "surface": "Si(100)-(2×1), with one H on each dimer atom", "molecules": ["SiH₂(NMe₂)₂, bis(dimethylamino)silane", "HNMe₂, dimethylamine"], "series": [{"series": "on several surfaces: SiH₂(NMe₂)₂ binds at X–H and loses NMe₂ as HNMe₂", "what_changes": "the surface", "here": "Si(100)-(2×1), with one H on each dimer atom"}, {"series": "on Si(100)-(2×1), with one H on each dimer atom: SiH₂L₂ binds at Si–H and loses L as HL", "what_changes": "the ligand L", "here": "NMe₂"}, {"series": "on Si(100)-(2×1), with one H on each dimer atom: a precursor of Si binds at Si–H and loses NMe₂ as HNMe₂", "what_changes": "the rest of the precursor", "here": "SiH₂(NMe₂)₂"}], "method": {"slab": "The slab was cut from the bulk crystal, with 7 atomic layers and an H-capped back. The lowest 2 layers and their H are held. The cell has r²SCAN+rVV10's own lattice constants. This is the flat monohydride, whereas a wafer that was last cleaned in HF is rougher and richer in H. For this record DFT relaxed all but the 32 held atoms of the slab's 80 (Si₅₆H₂₄), in a periodic cell of 10.87 by 10.87 Å at 90° (1.18 nm²) that is 27.5 Å high. Any DFT that went into making the slab beforehand, as for its lattice constants, was done in our DFT code, another plane-wave PAW code.", "dft": "Plane-wave PAW DFT in VASP 6.6.1, with a cutoff of 500 eV, a 2×2 mesh of k-points shifted from Γ by 0.5 and 0.5 of a step, Gaussian smearing of 0.01 eV and a dipole correction. Each gas is one molecule in a box, at the same cutoff. The PAW datasets are VASP's C_GW_new, H_GW, N_GW_new and Si, whose projectors are applied in real space on slabs. Structures were converged on r²SCAN+rVV10's own forces, to 0.03 eV/Å unless a doubt says otherwise, by our optimiser, in which a learned potential only chooses the next point. Each energy is then a single point from a fresh start, with its total moment held at a whole number. Where a closed shell on a slab had orbitals that polarise easily, or a narrow gap, a start with opposed moments was tried too, and a triplet if that won, if the gap was narrow or, in r²SCAN+rVV10, if one atom had filled and empty levels close together. A molecule with a small gap was tried at other total moments. Other methods began from r²SCAN+rVV10's moments, and on a slab kept an open shell's total. The lowest state is given, and that search can miss a lower one. The values in HSE06-D3(BJ), rev-vdW-DF2 and RPBE are such single points on r²SCAN+rVV10's structures, and not those methods' own minima or saddles. RPBE has no dispersion term, so can put a state that dispersion binds, as it does a large adsorbed molecule, far too high. Short launches in RPBE start each run, seed its spins, and print the charges of r²SCAN+rVV10's orbitals, which they then hold still. Their energies and forces, of which VASP can warn, aren't used.", "search": "Paths were searched with the potential PET-MAD (PET-MAD-S 1.6, learned from r²SCAN without spin), with D3(BJ) added. From 2 choices of reacting atoms it relaxed 224 poses with the bonds half made, tried to climb from 32 of them to saddles, and drove the bonds from 20 other starts, and found 16 paths, repeats included. A second learned potential made 142 further searches for saddles and relaxed 200 poses of the adsorbed gas. 3 of the lowest paths were then tried in DFT. The record gives one that runs downhill from the gas if there is one, and otherwise the lowest, preferring those without side reactions. Each saddle has a negative curvature in DFT, and was followed down on both sides. A lower path, or another reaction altogether, may exist. Any barrier between the gas and the path's start wasn't searched for in DFT.", "clusters": "A value “on a cluster” is the slab's in HSE06-D3(BJ), plus the named method's less HSE06-D3(BJ)'s on C4H24N2Si5, which is cut from each structure around the reacting atoms, with H on its 8 cut bonds. A gas is its own cluster. Those runs are PySCF's, all-electron and scalar-relativistic (X2C), with density fitting and no counterpoise correction. The functionals are in x2c-TZVPPall with added diffuse functions, and the VV10 and rVV10 terms are evaluated on densities that were converged without them. CCSD(T) is on restricted Hartree–Fock orbitals in x2c-TZVPPall, with a frozen core, and without the empty natural orbitals that MP2 and HSE06 hardly fill. MP2 adds those orbitals and the step to x2c-QZVPPall with diffuse functions, without extrapolating. Whatever the cluster leaves out, such as most of a molecule's binding by dispersion, stays the hybrid's. As a test of the cut, the change from r²SCAN+rVV10 to HSE06-D3(BJ) in the barrier differs by 0.01 eV between cluster and slab, or 1% of that value. In six other cases, ωB97M-V's values on a cluster lay a mean 0.07 eV (6%) from its values on the whole slab in our DFT code, mostly binding more, and 0.19 eV (25%) for one adsorption.", "zero_point_terms": "They are harmonic, from the vibrations of 19 atoms at and around the reacting bonds, with all the others held. Each is for r²SCAN+rVV10's own states, and needn't suit a method whose value is between others. None is given for a value whose free molecule isn't wholly among those atoms. DFT's are from central differences of 0.03 Å, which soften the turning of an X–H, so that a free H₂'s or HF's reads up to about 200i cm⁻¹. "}, "known_errors": ["This sort of step hasn't been checked against measurements. Where 17 of our saddles' energies from the gas were set against experiments, mostly for small molecules on silicon and metals, r²SCAN+rVV10 was off by 0.38 eV on average (70% of their mean size), and too low in 16. On the same structures the error was 0.30 eV (55%) in rev-vdW-DF2, 0.28 eV (51%) in RPBE. These checks, and any counts of repeated searches, are from calculations in our DFT code, another code. On our DFT code's structures for 81 cases, VASP's barriers and energies differed from that code's by a mean 0.016 eV in r²SCAN+rVV10 (1.4% of their mean size), by 0.009 eV or less in HSE06-D3(BJ) and RPBE (under 1%), and by 0.031 eV in rev-vdW-DF2 (3%). In the 38 quickest of 64 cases that were repeated whole, r²SCAN+rVV10's values differed by a median 0.013 eV (1%). But three of those searches ended with another path or site, and had values up to fourfold, or 1.5 eV, apart.", "In 97 random steps of this kind, searched with one potential, a second search with twice the tries found a path more than 0.1 eV lower, or one with no barrier, in 16, where barriers averaged 0.9 eV. Three slower ones hadn't ended, and neither search can find a mechanism that wasn't among its routes.", "In our DFT code, a finer k-mesh moved barriers and reaction energies by under 0.01 eV on average (under 1%), and by 0.17 eV at most.", "Energies are electronic ones, extrapolated to no smearing, with no zero-point, thermal or entropy terms and no spin–orbit coupling. They hold for this slab and coverage, and the slab's size wasn't varied for this case."], "doubts": ["Some of these results are doubtful; see the notes after them."], "reacting_bonds": {"site_and_mechanism": "at a SiH bonded to three Si, with that group's own hydrogen", "bonds_to_form": ["H79–N94", "Si81–Si55"], "bonds_to_break": ["Si55–H79"], "bonds_free_to_break_or_stay": ["Si81–N94"]}, "outcome": "One saddle was found on the path.", "values": [{"quantity": "barrier", "definition": "The energy of the saddle less that of the adsorbed complex. The path itself starts 0.04 eV above the latter, and no barrier between those two was calculated.", "eV": {"r²SCAN+rVV10": 1.01, "CCSD(T) on a cluster": 1.11, "HSE06-D3(BJ)": 0.9, "rev-vdW-DF2": 0.92, "RPBE": 0.8, "ωB97M-V on a cluster": 1.11}, "agreement": "The slab's 3 methods with dispersion span 0.11 eV, or 11% of r²SCAN+rVV10's value.", "zero_point_term_to_add_eV": {"r²SCAN+rVV10": 0.12}}, {"quantity": "saddle's energy from the gas", "definition": "The energy of the saddle less that of the reactants apart. It's negative where the saddle lies below the gas's level.", "eV": {"r²SCAN+rVV10": 0.5, "CCSD(T) on a cluster": 0.49, "HSE06-D3(BJ)": 0.26, "rev-vdW-DF2": 0.4, "RPBE": 1.3, "ωB97M-V on a cluster": 0.48}, "agreement": "The slab's 3 methods with dispersion agree on the sign, and span 0.24 eV, or 48% of r²SCAN+rVV10's value. RPBE, without dispersion, has the same sign as r²SCAN+rVV10."}, {"quantity": "reverse barrier", "definition": "The energy of the saddle less that of intermediate 1.", "eV": {"r²SCAN+rVV10": 0.4, "CCSD(T) on a cluster": 0.38, "HSE06-D3(BJ)": 0.37, "rev-vdW-DF2": 0.36, "RPBE": 0.19, "ωB97M-V on a cluster": 0.32}, "agreement": "The slab's 3 methods with dispersion span 0.04 eV, or 10% of r²SCAN+rVV10's value.", "zero_point_term_to_add_eV": {"r²SCAN+rVV10": -0.03}}, {"quantity": "largest rise", "definition": "Each method's own largest rise from one state to a later one, between the reactants and the products, among the states that it calculated. In r²SCAN+rVV10 it's from the adsorbed complex to the saddle.", "eV": {"r²SCAN+rVV10": 1.01, "CCSD(T) on a cluster": 1.11, "HSE06-D3(BJ)": 0.9, "rev-vdW-DF2": 0.92, "RPBE": 1.3, "ωB97M-V on a cluster": 1.11}, "agreement": "The slab's 3 methods with dispersion span 0.11 eV, or 11% of r²SCAN+rVV10's value.", "zero_point_term_to_add_eV": {"r²SCAN+rVV10": 0.12}}, {"quantity": "adsorption energy", "definition": "The energy of the adsorbed complex less that of the reactants apart. It's negative where the gas binds, before it reacts. Only places near the reacting sites were searched.", "eV": {"r²SCAN+rVV10": -0.51, "CCSD(T) on a cluster": -0.62, "HSE06-D3(BJ)": -0.64, "rev-vdW-DF2": -0.53, "RPBE": 0.49, "ωB97M-V on a cluster": -0.63}, "agreement": "The slab's 3 methods with dispersion agree on the sign, and span 0.13 eV, or 25% of r²SCAN+rVV10's value. RPBE, without dispersion, has the opposite sign to r²SCAN+rVV10."}, {"quantity": "reaction energy", "definition": "The energy of the products apart less that of the reactants apart. It's negative where the step releases energy. The surface after was relaxed from this path's end, and may not be in its lowest form.", "eV": {"r²SCAN+rVV10": 0.24, "CCSD(T) on a cluster": 0.21, "HSE06-D3(BJ)": 0.02, "rev-vdW-DF2": 0.17, "RPBE": 0.41, "ωB97M-V on a cluster": 0.24}, "agreement": "The slab's 3 methods with dispersion agree on the sign, and span 0.22 eV, or 92% of r²SCAN+rVV10's value. RPBE, without dispersion, has the same sign as r²SCAN+rVV10."}, {"quantity": "reaction energy before anything leaves", "definition": "The energy of the path's end less that of the reactants apart.", "eV": {"r²SCAN+rVV10": 0.4, "CCSD(T) on a cluster": 0.44, "HSE06-D3(BJ)": 0.23, "rev-vdW-DF2": 0.32, "RPBE": 1.3, "ωB97M-V on a cluster": 0.46}, "agreement": "The slab's 3 methods with dispersion agree on the sign, and span 0.17 eV, or 42% of r²SCAN+rVV10's value. RPBE, without dispersion, has the same sign as r²SCAN+rVV10."}, {"quantity": "desorption energy of what leaves", "definition": "The energy of the products apart less that of the path's end. It includes the surface's relaxation afterwards, and no barrier to it was searched for.", "eV": {"r²SCAN+rVV10": -0.15, "CCSD(T) on a cluster": -0.23, "HSE06-D3(BJ)": -0.2, "rev-vdW-DF2": -0.15, "RPBE": -0.89, "ωB97M-V on a cluster": -0.22}, "agreement": "The slab's 3 methods with dispersion agree on the sign, and span 0.05 eV, or 33% of r²SCAN+rVV10's value. RPBE, without dispersion, has the same sign as r²SCAN+rVV10.", "zero_point_term_to_add_eV": {"r²SCAN+rVV10": -0.1}}], "rate_constants": {"about": "log₁₀ of rates in s⁻¹ over one saddle at one site, by harmonic transition-state theory. Each takes its method's energies, and r²SCAN+rVV10's quantum vibrations of the atoms that the zero-point terms cover, with those under 50 cm⁻¹ raised to that. The spread is that of the methods with dispersion. It isn't the whole error, since tunnelling, other paths, anharmonic motion and the other atoms' entropy are left out. None is given where a barrier is too low for the theory, or from a molecule that the method binds by under 3kT. They haven't been checked against measurements, and aren't rates of growth or etching.", "tables": [{"of": "From the adsorbed complex over the saddle. The molecule can desorb instead, so this doesn't rank gases by how readily they react.", "rates": [{"celsius": 100, "log10_per_second": {"r²SCAN+rVV10": -3.1, "CCSD(T) on a cluster": -4.4, "HSE06-D3(BJ)": -1.6, "rev-vdW-DF2": -1.9, "RPBE": null, "ωB97M-V on a cluster": -4.4}, "spread_in_decades": 2.8}, {"celsius": 200, "log10_per_second": {"r²SCAN+rVV10": 0.2, "CCSD(T) on a cluster": -0.9, "HSE06-D3(BJ)": 1.3, "rev-vdW-DF2": 1.1, "RPBE": null, "ωB97M-V on a cluster": -0.9}, "spread_in_decades": 2.2}, {"celsius": 300, "log10_per_second": {"r²SCAN+rVV10": 2.2, "CCSD(T) on a cluster": 1.4, "HSE06-D3(BJ)": 3.2, "rev-vdW-DF2": 3.0, "RPBE": null, "ωB97M-V on a cluster": 1.4}, "spread_in_decades": 1.8}, {"celsius": 400, "log10_per_second": {"r²SCAN+rVV10": 3.7, "CCSD(T) on a cluster": 3.0, "HSE06-D3(BJ)": 4.5, "rev-vdW-DF2": 4.4, "RPBE": null, "ωB97M-V on a cluster": 3.0}, "spread_in_decades": 1.5}]}]}, "notes": ["Where two minima follow each other on the path, the saddle between them wasn't located. They can differ in conformation or in bonding.", "A separate search over sites and conformers found no product of this equation alone that lies more than 0.05 eV below this path's.", "HSE06-D3(BJ)'s exact exchange is on VASP's coarser grid (PRECFOCK = Fast). "], "states": {"about": "All of these are r²SCAN+rVV10's, unless a key names another method. An atom's number is its place in the cell, and a bonded neighbour is any atom within about 1.3 times the sum of the covalent radii, which at a saddle can be a mere contact. Energies count from the surface before the step, with any arriving gas far away. An imaginary wavenumber is from DFT's curvature along a direction that the optimiser's model gave, so its size is roughly a lower limit. Stiff vibrations are the harmonic ones above 1300 cm⁻¹, of the atoms around the reacting bonds alone. A slab's gap and edges are those of the whole thin slab at its k-points, surface states and underside included, so they aren't the material's own. Those points omit Γ, so they can overstate even the slab's gap, and serve only to compare states. Where a molecule has no bound empty level, its LUMO is a state of its box. The dipole is the whole cell's, and is positive where its positive end is on top. Bader's charges are left out where their basins were doubtful, and on a slab with covalent bonds between like atoms, where their signs can mislead. Hirshfeld's are on another scale, and are usually several times smaller. ", "in_order": [{"state": "the surface before the step", "is": "a minimum", "lengths_Å": {"Si55–H79": 1.49}, "stiff_vibrations_per_cm": [2153, 2159], "bonded_neighbours_Å": {"Si55": "H79 1.49, Si47 2.35, Si42 2.36, Si54 2.41", "H79": "Si55 1.49"}, "hirshfeld_charges_e": {"Si55": 0.07, "H79": -0.07}, "gap_eV": {"r²SCAN+rVV10": 1.69, "HSE06-D3(BJ)": 2.12}, "band_edges_from_the_vacuum_eV": {"r²SCAN+rVV10": {"highest_filled": -5.25, "lowest_empty": -3.56}, "HSE06-D3(BJ)": {"highest_filled": -5.5, "lowest_empty": -3.38}}, "dipole_e_Å": 0.04}, {"state": "the arriving gas", "is": "a molecule of SiC₄H₁₄N₂", "lengths_Å": {"Si81–N94": 1.71}, "bonded_neighbours_Å": {"Si81": "H83 1.49, H82 1.49, N94 1.71, N85 1.71", "N94": "C95 1.45, C93 1.45, Si81 1.71"}, "hirshfeld_charges_e": {"Si81": 0.37, "N94": -0.18}, "homo_lumo_gap_eV": {"r²SCAN+rVV10": 4.98, "HSE06-D3(BJ)": 5.34}}, {"state": "the adsorbed complex", "is": "a minimum off the path, the lowest that was found with the gas whole, which may lie at another site", "energy_eV": -0.51, "lengths_Å": {"Si81–N94": 1.71, "Si81–H79": 2.9, "Si81–H76": 3.02}, "bonded_neighbours_Å": {"H76": "Si52 1.49", "H79": "Si55 1.49", "Si81": "H82 1.49, H83 1.50, N94 1.71, N85 1.71", "N94": "C95 1.45, C93 1.45, Si81 1.71"}, "hirshfeld_charges_e": {"H76": -0.06, "H79": -0.06, "Si81": 0.36, "N94": -0.17}, "gap_eV": {"r²SCAN+rVV10": 1.69, "HSE06-D3(BJ)": 2.12}, "dipole_e_Å": 0.23}, {"state": "the path's start", "is": "a minimum", "energy_eV": -0.47, "lengths_Å": {"H79–N94": 2.68, "Si81–Si55": 4.46, "Si55–H79": 1.49, "Si81–N94": 1.71}}, {"state": "the saddle", "is": "a saddle", "energy_eV": 0.5, "lengths_Å": {"H79–N94": 1.04, "Si81–Si55": 3.09, "Si55–H79": 2.36, "Si81–N94": 1.9}, "angles_deg": {"Si55–H79–N94": 138, "Si81–N94–H79": 99, "H79–Si55–Si81": 48, "N94–Si81–Si55": 76}, "bonded_neighbours_Å": {"Si55": "Si47 2.37, Si42 2.37, Si54 2.41", "H79": "N94 1.04", "Si81": "H83 1.47, H82 1.47, N85 1.72, N94 1.90", "N94": "H79 1.04, C93 1.48, C95 1.48, Si81 1.90"}, "hirshfeld_charges_e": {"Si55": -0.1, "H79": 0.08, "Si81": 0.36, "N94": -0.05}, "gap_eV": {"r²SCAN+rVV10": 1.48, "HSE06-D3(BJ)": 1.89}, "dipole_e_Å": 1.14}, {"state": "intermediate 1", "is": "a minimum", "energy_eV": 0.1, "lengths_Å": {"H79–N94": 1.02, "Si81–Si55": 2.41, "Si55–H79": 3.34, "Si81–N94": 2.08}, "bonded_neighbours_Å": {"Si55": "Si47 2.37, Si42 2.37, Si54 2.40, Si81 2.41", "H79": "N94 1.02", "Si81": "H82 1.52, H83 1.53, N85 1.74, N94 2.08, Si55 2.41", "N94": "H79 1.02, C93 1.47, C95 1.48, Si81 2.08"}, "hirshfeld_charges_e": {"Si55": -0.01, "H79": 0.11, "Si81": 0.23, "N94": -0.06}, "gap_eV": {"r²SCAN+rVV10": 1.62, "HSE06-D3(BJ)": 2.12}, "dipole_e_Å": 0.56}, {"state": "the path's end", "is": "a minimum", "energy_eV": 0.4, "lengths_Å": {"H79–N94": 1.02, "Si81–Si55": 2.6, "Si55–H79": 2.75, "Si81–N94": 1.95}, "bonded_neighbours_Å": {"Si55": "Si47 2.36, Si42 2.38, Si54 2.41, Si81 2.60", "H79": "N94 1.02", "Si81": "H82 1.50, H83 1.50, N85 1.75, N94 1.95, Si55 2.60", "N94": "H79 1.02, C93 1.48, C95 1.48, Si81 1.95"}, "hirshfeld_charges_e": {"Si55": -0.05, "H79": 0.11, "Si81": 0.28, "N94": -0.04}, "gap_eV": {"r²SCAN+rVV10": 1.58, "HSE06-D3(BJ)": 2.02}, "dipole_e_Å": 0.74}, {"state": "the surface after the step", "is": "a minimum", "lengths_Å": {"Si81–Si55": 2.34}, "stiff_vibrations_per_cm": [2124, 2142, 2196], "bonded_neighbours_Å": {"Si55": "Si81 2.34, Si42 2.36, Si47 2.36, Si54 2.41", "Si81": "H83 1.49, H82 1.50, N85 1.71, Si55 2.34"}, "hirshfeld_charges_e": {"Si55": 0.0, "Si81": 0.26}, "gap_eV": {"r²SCAN+rVV10": 1.7, "HSE06-D3(BJ)": 2.12}, "band_edges_from_the_vacuum_eV": {"r²SCAN+rVV10": {"highest_filled": -5.0, "lowest_empty": -3.3}, "HSE06-D3(BJ)": {"highest_filled": -5.25, "lowest_empty": -3.12}}, "dipole_e_Å": 0.21}, {"state": "the leaving gas", "is": "a molecule of C₂H₇N", "lengths_Å": {"H79–N94": 1.01}, "bonded_neighbours_Å": {"H79": "N94 1.01", "N94": "H79 1.01, C93 1.45, C95 1.45"}, "hirshfeld_charges_e": {"H79": 0.1, "N94": -0.17}, "homo_lumo_gap_eV": {"r²SCAN+rVV10": 5.13, "HSE06-D3(BJ)": 5.61}}]}, "structures": {"about": "Positions in Å of the reacting groups and the atoms that hold them, with the vacuum along +z. The slab is periodic in its plane, so two bonded atoms may be printed a cell apart. The minima and saddles are r²SCAN+rVV10's.", "the path's start": "Si42 6.87 9.44 13.73; Si47 9.59 12.16 13.71; Si54 10.36 8.66 14.93; Si55 8.67 10.37 14.93; H79 8.31 10.78 16.32; Si81 7.26 12.68 18.48; H82 8.42 12.44 19.39; H83 7.78 13.32 17.23; C84 5.18 13.46 20.12; N85 6.06 13.78 19.02; C86 6.03 15.18 18.65; H87 5.22 12.38 20.34; H88 5.45 14.00 21.04; H89 4.14 13.72 19.88; H90 6.37 15.83 19.48; H91 6.68 15.36 17.80; H92 5.02 15.49 18.38; C93 7.19 9.89 18.72; N94 6.56 11.12 18.32; C95 5.35 10.92 17.54; H96 7.48 9.27 17.86; H97 8.09 10.10 19.31; H98 6.51 9.29 19.34; H99 4.81 11.87 17.43; H100 4.69 10.20 18.03; H101 5.57 10.53 16.53", "the saddle": "Si42 6.94 9.47 13.72; Si47 9.56 12.10 13.73; Si54 10.32 8.70 14.93; Si55 8.63 10.41 15.10; H79 7.12 10.14 16.90; Si81 8.12 12.07 17.66; H82 9.44 11.47 17.90; H83 7.69 12.92 16.54; C84 8.49 12.80 20.33; N85 7.83 13.03 19.06; C86 6.95 14.18 19.07; H87 9.22 11.99 20.24; H88 9.03 13.71 20.66; H89 7.78 12.54 21.12; H90 7.49 15.08 19.38; H91 6.54 14.36 18.07; H92 6.11 14.04 19.76; C93 7.19 9.73 18.92; N94 6.88 10.63 17.79; C95 5.47 11.06 17.76; H96 6.49 8.88 18.91; H97 8.21 9.36 18.81; H98 7.09 10.28 19.86; H99 5.28 11.58 16.82; H100 5.28 11.73 18.59; H101 4.82 10.18 17.82", "the path's end": "Si42 6.92 9.48 13.72; Si47 9.57 12.11 13.71; Si54 10.33 8.69 14.94; Si55 8.65 10.41 15.06; H79 6.44 10.15 16.70; Si81 8.23 11.68 17.29; H82 9.43 10.94 17.80; H83 7.66 12.72 16.38; C84 8.76 12.38 19.97; N85 8.16 12.72 18.70; C86 7.40 13.95 18.76; H87 9.42 11.52 19.86; H88 9.36 13.22 20.36; H89 8.01 12.14 20.75; H90 8.03 14.77 19.13; H91 7.05 14.23 17.76; H92 6.52 13.89 19.42; C93 7.22 9.27 18.35; N94 6.74 10.47 17.62; C95 5.59 11.10 18.30; H96 6.39 8.57 18.51; H97 8.00 8.79 17.77; H98 7.62 9.59 19.32; H99 5.26 11.96 17.72; H100 5.90 11.43 19.29; H101 4.77 10.38 18.38"}, "notes_on_the_results": {"doubts": ["The products apart lie below the path's end, so the surface or the molecule has rearranged, and the desorption energy is no plain binding energy.", "At the path's end what is to leave is still bonded to an overfull atom (Si81–N94). No sound way on from there was found, so a higher saddle may follow."]}, "run_times": ["search for the step's paths with the learned potential PET-MAD and D3(BJ) (101 atoms): 3,014 s on 16 vCPUs (AMD EPYC).", "first guesses at the step's saddles with the learned potential PET-MAD and D3(BJ) (101 atoms): 326 s on 16 vCPUs (AMD EPYC).", "searches for saddles and their ends with a learned potential, and not DFT, 3 runs (101 atoms): 15 to 147 s each on one shared H100.", "relaxations with a learned potential, and not DFT, 2 runs (91 to 101 atoms): 26 to 34 s each on one shared H100.", "checks of the proposed structures with the learned potential PET-MAD and D3(BJ), 2 runs (101 atoms): 54 to 142 s each on 8 vCPUs (AMD EPYC, Intel Xeon).", "search for the lowest product with the learned potential PET-MAD and D3(BJ) (101 atoms): 450 s on 16 vCPUs (AMD EPYC).", "single points of a molecule or a capped cluster in HSE06-D3(BJ), ωB97M-V, r²SCAN+rVV10, in a triple-zeta basis, in PySCF, 4 runs (10 to 25 atoms): 25 to 166 s each on 8 vCPUs (AMD EPYC, Intel Xeon).", "CCSD(T) of a molecule or a capped cluster in a triple-zeta basis, with MP2 in a quadruple-zeta one, in PySCF, 2 runs (10 to 14 atoms): 18 to 60 s each on 8 vCPUs (AMD EPYC, Intel Xeon).", "CCSD(T) of a molecule or a capped cluster in a triple-zeta basis, with MP2 in a quadruple-zeta one, in PySCF, 2 runs (21 to 25 atoms): 237 to 530 s each on 16 vCPUs (AMD EPYC).", "single points of a molecule or a capped cluster in HSE06-D3(BJ), ωB97M-V, r²SCAN+rVV10, in a triple-zeta basis, in PySCF, 4 runs (35 atoms): 209 to 270 s each on 16 vCPUs (AMD EPYC, Intel Xeon).", "CCSD(T) of a molecule or a capped cluster in a triple-zeta basis, with MP2 in a quadruple-zeta one, in PySCF, in which at least one calculation stopped for want of memory, 4 runs (35 atoms): 107 to 129 s each on 16 vCPUs (AMD EPYC, Intel Xeon).", "CCSD(T) of a molecule or a capped cluster in a triple-zeta basis, with MP2 in a quadruple-zeta one, in PySCF, 4 runs (35 atoms): 1,838 to 2,537 s each on 32 vCPUs (AMD EPYC, Intel Xeon)."]}